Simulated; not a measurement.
{"formula": "LiNi2P2", "space_group": "I4/mmm", "property": "electric field gradients and quadrupole couplings", "method": {"name": "r²SCAN", "program": "our DFT code", "known_error": "In our tests on 74 crystals, 83 quadrupole couplings of various elements lay typically 10% from the measured ones, and within 25% four times in five, though small ones can be far off."}, "notes": ["The gradients are for atoms at rest. Vzz is the tensor's principal value of largest size. A coupling is the size of eQVzz/h, for the isotope's tabulated quadrupole moment Q (Stone, IAEA, INDC(NDS)-0833, 2021).", "The gradient at Ni is less sure than the known error says. In our repeats of gradients over 0.3 × 10²¹ V/m² that passed our other checks, our DFT code's and VASP's sizes differed by over a quarter at 17 of 48 sites of Ni and 12 of 44 of Ir, against 4% of all others."], "caution": "Some of these results are doubtful; see the notes after them.", "structure": {"cell": {"a": 3.733, "c": 9.143}, "sites": [["Li", "2a", 0, 0, 0], ["Ni", "4d", 0, 0.5, 0.25], ["P", "4e", 0, 0, 0.3817]], "relaxed_in": "r²SCAN", "starting_structure": "a measured one from the Crystallography Open Database"}, "values": {"sites": {"Li": {"Vzz_1e21_V_per_m2": -0.03}, "Ni": {"Vzz_1e21_V_per_m2": 0.72, "asymmetry": 0.0, "isotope": "61Ni", "quadrupole_coupling_size_MHz": 2.82, "highest_NQR_line_MHz": 1.41}, "P": {"Vzz_1e21_V_per_m2": 3.09, "asymmetry": 0.0}}}, "ground_state": {"method": "r²SCAN", "program": "our DFT code", "energy_above_hull_meV_per_atom": 0, "magnetic_order": "none"}, "notes_on_the_results": {"notes": ["At Ni and P, a coarser mesh of k-points may change the gradient by up to a quarter, or by 0.04 × 10²¹ V/m² where it is small.", "At Li the asymmetry comes out as 0.00, with Vzz along c, and 7Li's coupling and highest NQR line as 0.03 and 0.015 MHz. Only Vzz is given as a value, and it shows only that the gradient is near zero, since in a metal so small a one may be mostly the k-mesh's noise."]}, "run_times": {"this_property": ["Our DFT code, r²SCAN single point with electric field gradients, 2 runs (5 atoms): 11 s (3,087 k-points) and 18 s (6,561 k-points) on 4 vCPUs (AMD EPYC)."]}}